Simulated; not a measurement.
{"formula": "CuCr2O4", "space_group": "I4_1/amd", "property": "electronic permittivity and Born charges", "method": {"name": "HSE06 perturbation theory, with the ions held, on the structure from r²SCAN+U (U = 1 eV on Cr), in its magnetic order", "program": "dft", "known_error": "In our tests of HSE06 on 15 magnetic insulators, beside four in which it gave no value or didn't finish, the electronic permittivity was typically 6% from the measured one, and no crystal's mean error was much over 10%, except in two compounds of Eu, whose values were 20 and 51% too high."}, "notes": ["The indices and the reflectance, at normal incidence, hold well below the gap and above the vibrations, and the polarisability is by Clausius and Mossotti's relation. A single permittivity is a mean over directions, and the single index and the reflectance follow from the mean electronic permittivity. The principal indices are listed lowest first, and the birefringence is their spread.", "Tensors have x along a and y in the plane of a and b, and a Born tensor is that of the atom at its site's listed position, with a row for each direction of the field.", "The structure's stability wasn't tested in HSE06.", "The remaining notes are on the crystal's structure and ground state.", "r²SCAN binds monovalent Cu in oxides too weakly against divalent Cu and the metal, by about 0.1 eV for each Cu atom in our test against measurement. So it makes Cu₂O unstable against CuO and Cu, though the real one is stable.", "r²SCAN+U can choose the wrong magnetic order, or give one to a crystal that really has none."], "caution": "Some of these results are doubtful; see the notes after them.", "structure": {"origin_choice": 2, "cell": {"a": 6.034, "c": 7.817}, "sites": [["Cu", "4a", 0, 0.75, 0.125], ["Cr", "8d", 0, 0, 0.5], ["O", "16h", 0, 0.0357, 0.2483]], "relaxed_in": "r²SCAN+U (U = 1 eV on Cr)", "starting_structure": "a measured one from the Crystallography Open Database"}, "values": {"electronic_permittivity": 5.36, "refractive_index": 2.32, "principal_refractive_indices": [2.273, 2.337, 2.337], "birefringence": 0.064, "reflectance_below_the_gap": 0.158, "electronic_polarisability_Å3_per_formula_unit": 10.1, "electronic_permittivity_tensor": [[5.46, 0, 0], [0, 5.46, 0], [0, 0, 5.17]], "born_charges_e": [{"site": "Cu", "mean": 2.76, "tensor": [[2.82, 0, 0], [0, 2.82, 0], [0, 0, 2.65]]}, {"site": "Cr", "mean": 3.0, "tensor": [[2.5, 0, 0], [0, 3.46, -0.35], [0, -0.83, 3.05]]}, {"site": "O", "mean": -2.19, "tensor": [[-1.97, 0, 0], [0, -2.42, -0.3], [0, 0.01, -2.19]]}]}, "ground_state": {"method": "r²SCAN+U", "program": "dft", "energy_above_hull_meV_per_atom": 15, "magnetic_order": "ferrimagnetic"}, "notes_on_the_results": {"notes": ["Where the gap without exact exchange is narrow or closed, as it is here, HSE06's electronic permittivity can be far off.", "The remaining notes are on the crystal's structure and ground state.", "The gap depends on the magnetic order: on the k-points of the final runs in r²SCAN+U, an order with opposed spins at +4.4 meV per Cu or Cr atom has a gap about 0.4 eV wider than the given order's.", "The crystal has moments on Cu, which has no U, and in our tests on such compounds so narrow a gap in r²SCAN+U was typically a seventh of HSE06's."]}, "run_times": {"this_property": ["HSE06 single point (14 atoms, 75 k-points, spin-polarised): 2.0 min on 16 vCPUs (AMD EPYC).", "HSE06 DFPT permittivity and Born charges with their ground state (14 atoms, 75 k-points, 6×6×6 k-mesh for the field's response in a reduced basis, 2×2×2 k-mesh for the exact exchange in that response, spin-polarised): 86 min on 32 vCPUs (AMD EPYC).", "Together these used 46 vCPU-hours."]}}